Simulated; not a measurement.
{"formula": "LiAc2HS3", "space_group": "Immm", "property": "orbital make-up of the electronic states", "method": {"name": "r²SCAN, with Löwdin's projections of the states", "program": "our DFT code", "known_error": "In our tests on 61 crystals, our DFT code and VASP agreed within 0.05 eV on a centre and 1 point on a share nine times in ten, but another choice of orbitals often changes a share by 10 to 60% of itself, and typically moves a centre by 0.1 eV, or by 0.3 for an early metal's d and 0.7 for a metal's p."}, "notes": ["Our DFT code projects the states on free atoms' orbitals, made orthogonal by Löwdin's method, and our own script averages over energy, so counts and shares are approximate.", "A shell's centre is the mean energy of the middle 80% of its filled states, over all its element's atoms, and its marks are the means around their 10% and 90% points. Its count includes its share of the bonds, so a formally empty shell has one too.", "Energies are from the valence-band top, and states are counted down to −12 eV, or −17 for Ac 6d and S 3p. A shell may have gaps between its marks, so its centre is a mean and needn't be a level. Weight in a distant band can pull a mark far out, and the centre too.", "The shares of the highest filled and the lowest empty state are means over any states that are degenerate with them. Those within 0.3 eV can differ, since a flatter band nearby can outweigh that state.", "The rest of the states lies in shells that aren't named, such as most elements' outer s, or in no orbital, as between the atoms. Most metals' empty p shells aren't projected on, so their neighbours' counts and shares take in part of that weight.", "The d shell of Ac is wide enough to take in part of the neighbours' states, so its weight in the filled states can be too high.", "The f shell of Ac is empty in the free atom, so its count is mixed in from other states, and its weight in the filled states depends much on the projection.", "r²SCAN puts the empty f levels of Ac too low, so their share of the lowest empty states can be too high.", "The values leave out spin–orbit coupling.", "The remaining notes are on the crystal's structure and ground state.", "The gap in r²SCAN is typically 20 to 30% too narrow, by our tests."], "structure": {"cell": {"a": 4.222, "b": 4.504, "c": 15.808}, "sites": [["Li", "2a", 0, 0, 0], ["Ac", "4i", 0, 0, 0.3668], ["H", "2b", 0, 0.5, 0.5], ["S", "2d", 0.5, 0, 0.5], ["S", "4i", 0, 0, 0.175]], "relaxed_in": "r²SCAN", "starting_structure": "a calculated one, made by putting other elements into a structure from the Materials Project or the Crystallography Open Database and relaxing it with the learned potential PET-OMat"}, "values": {"filled_shells": {"Ac 6d": {"electrons_per_atom": 1.8, "centre_eV": null, "lower_mark_eV": null, "upper_mark_eV": -1.5}, "Ac 5f": {"electrons_per_atom": 0.5, "centre_eV": -2.73, "lower_mark_eV": -9.8, "upper_mark_eV": -1.0}, "H 1s": {"electrons_per_atom": 1.3, "centre_eV": -1.87, "lower_mark_eV": -3.9, "upper_mark_eV": -0.6}, "S 3p": {"electrons_per_atom": 4.7, "centre_eV": -2.35, "lower_mark_eV": -3.7, "upper_mark_eV": -1.2}}, "shares_within_0.3_eV_of_the_valence_band_top_percent": {"S 3p": 49, "H 1s": 39, "Ac 6d": 5, "Ac 5f": 4, "the rest": 3}, "shares_within_0.3_eV_of_the_conduction_band_bottom_percent": {"Ac 6d": 68, "Ac 5f": 12, "H 1s": 6, "S 3p": 5, "the rest": 9}, "shares_of_the_highest_filled_state_percent": {"S 3p": 49, "H 1s": 41, "Ac 5f": 4, "Ac 6d": 4, "the rest": 2}, "shares_of_the_lowest_empty_state_percent": {"Ac 6d": 70, "Ac 5f": 11, "H 1s": 6, "S 3p": 2, "the rest": 11}}, "ground_state": {"method": "r²SCAN", "program": "our DFT code", "energy_above_hull_meV_per_atom": 50, "magnetic_order": "none"}, "notes_on_the_results": {"notes": ["Part of Ac 6d lies far down, among the s bands, which pull its lower mark down to −12.3 eV, and can pull its centre too, which comes out at −3.98 eV, so neither is given as a value."]}, "run_times": {"this_property": ["Our DFT code, r²SCAN single point with density of states (7 atoms, 6×6×6 k-mesh, 14×14×14 k-mesh for the density of states): 17 s on 16 vCPUs (AMD EPYC)."]}}